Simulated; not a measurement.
{"formula": "Li3YPu2Te6", "space_group": "C2/m", "property": "refractive index and optical absorption", "method": {"name": "r²SCAN+rVV10 by independent particles, moved to HSE06's gap, without excitons, local fields, phonons or spin–orbit coupling", "program": "dft", "known_error": "We have no test on magnets, and in our tests on 54 other crystals with direct gaps over 1.2 eV, it missed the refractive index measured below the gap by 3% on average."}, "notes": ["Spin–orbit coupling, which is left out, splits a partly filled f shell, and may change the gap and this spectrum markedly.", "The onsets share the error of HSE06's gap. We have no test on such magnets, and in our tests on four magnetic dioxides of actinides HSE06 missed the measured gap by 0.3 eV on average.", "The remaining notes are on the crystal's structure and ground state.", "A partly filled 5f shell has several states in r²SCAN, and a calculation can end in one that is up to 0.1 eV per atom above the lowest, with another gap and another ranking of the magnetic orders.", "With moments on an open 5f shell, the gap in r²SCAN+rVV10 was typically one to two thirds of HSE06's in our tests, both without spin–orbit coupling, which may narrow them.", "r²SCAN+rVV10 can choose the wrong magnetic order, or give one to a crystal that really has none."], "caution": "Some of these results are doubtful; see the notes after them.", "values": {"refractive_index_at_long_wavelengths": 2.72, "electronic_permittivity": 7.38, "refractive_index_at_589_nm": 3.07, "refractive_index_at_589_nm_by_polarisation": {"at 10° from c": 2.93, "at 19° from a": 3.12, "at 17° from b": 3.17}, "birefringence_at_long_wavelengths": 0.176, "birefringence_at_589_nm": 0.245, "abbe_number": null, "onset_of_direct_absorption_at_1_per_μm_eV": 1.88, "onset_above_band_gap_eV": 0.31, "onset_of_direct_absorption_at_10_per_μm_eV": 2.58, "direct_absorption_at_589_nm_per_μm": 4.3, "efficiency_of_an_ideal_solar_cell_0.5_μm_thick_by_direct_absorption_percent": 21.1}, "structure": {"cell": {"a": 7.645, "b": 13.158, "c": 7.419, "beta": 109.71}, "sites": [["Li", "2a", 0, 0, 0], ["Li", "4g", 0, 0.3339, 0], ["Y", "2d", 0, 0.5, 0.5], ["Pu", "4h", 0, 0.1669, 0.5], ["Te", "4i", 0.2566, 0, 0.7567], ["Te", "8j", 0.2512, 0.1641, 0.242]], "relaxed_in": "r²SCAN+rVV10", "starting_structure": "a calculated one from the Alexandria database"}, "ground_state": {"method": "r²SCAN+rVV10", "program": "dft", "energy_above_hull_meV_per_atom": 5, "magnetic_order": "antiferromagnetic", "kind_of_order_is_decided_in_this_method": false}, "notes_on_the_results": {"notes": ["Every transition is moved up by 0.98 eV, which makes the least direct gap 1.59 eV, as in HSE06. The band gap in HSE06 is 1.57 eV, and without phonons nothing is absorbed between the two.", "The transition across r²SCAN+rVV10's least direct gap is forbidden or nearly so: its Kane energy 2|p|²/m is under 0.01 eV. The first transition at that point whose mean Kane energy is 1 eV or more lies 1.50 eV higher.", "The polarisations' onsets lie close together: their spread, from where one reaches 1 per μm to where all do, is 0.05 eV.", "Up to 9 eV, the mean ε₂, smoothed by 0.1 eV, has peaks of 7.1 at 4.0 eV and 11 at 6.5 eV.", "Light of 589 nm lies above the direct gap, so the index there is the real part of a complex one, which we haven't tested and which can change fast with the wavelength. The mean index rises by 0.1996 from 656 to 486 nm, for an Abbe number of 10.4, which doesn't count, since the crystal absorbs at or near those wavelengths.", "Sunlight (AM1.5G) offers 26.6 mA/cm² above the band gap of 1.57 eV, of which a film 500 nm thick on a mirror, with no reflection at its front, absorbs 18.2. With only the radiative loss of a perfect absorber with that gap, a film's efficiency would be 21.1%. That is as uncertain as the absorption near the edge.", "The shift exceeds the gap that it corrects, so the strength of the absorption near the edge is uncertain. Where that absorption is strong, the index is uncertain too, even at long wavelengths. In a magnet one shift for all transitions is crude, and those within an ion's own shell, which colour many such crystals, are missing. Its magnetic order, with its orbitals, has less symmetry than the given structure, and so adds to any difference between polarisations. Domains, or warmth, would average that part out. With Pu, spin–orbit coupling could lower the edge by anything from almost nothing to about 1.2 eV, and no value from this spectrum is corrected for that. If p, d or f levels of Pu and Te form a band edge, spin–orbit coupling mixes them, which can brighten a weak or forbidden transition, though not one that parity forbids. r²SCAN+rVV10 misplaces the f levels of Pu, so the transitions from or to them are unreliable.", "The remaining notes are on the crystal's structure and ground state.", "The ground state's moments on plutonium are the spins alone, without the orbital moments that spin–orbit coupling brings. The real moments on plutonium, and their order, may be quite different, or they may vanish.", "In its magnetic order, a distortion strains the crystal by up to 0.3%, which is averaged out in the structure that is given.", "The ground state's band edges weren't searched for again with spin–orbit coupling, so its gap with that may be too wide."]}, "run_times": {"this_property": ["HSE06 single point with band energies, 2 runs (24 atoms, 12 k-points, bands at 6 k-points, spin-polarised): 70 min to 1.8 h each on 32 vCPUs (Intel Xeon).", "PBEsol+U single point, 2 runs (24 atoms, 4 k-points, spin-polarised): 30 s to 6.6 min each on 4 vCPUs (Intel Xeon).", "PBEsol+U search for the lowest filling of the orbitals (24 atoms, 4 k-points, spin-polarised, light settings): 12 min on 4 vCPUs (Intel Xeon).", "r²SCAN+rVV10 single point with independent-particle optics, with its SCF unconverged, 4 runs (24 atoms, 72 k-points, spin-polarised): from 4.0 min to 19 min (both of those: 182 empty bands) on 16 vCPUs, summing to 48 min.", "r²SCAN+rVV10 single point with independent-particle optics, 2 runs (24 atoms, 72 k-points, spin-polarised): 28 min (1 k-point for the optics, 96 empty bands) and 81 min (182 empty bands, k·p interpolation between the k-points) on 32 vCPUs (Intel Xeon).", "Together these used 167 vCPU-hours."]}}